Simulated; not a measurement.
{"material": "amorphous Tm₀.₇La₀.₃O₁.₂₉N₀.₁₄ on GaN", "family": "amorphous insulators on GaN and silicon carbide", "design": {"channel": "GaN", "host": "Tm", "guest": "La", "share": 0.3, "nitrogen": 0.1}, "what": "one cell of amorphous Tm₀.₇La₀.₃O₁.₂₉N₀.₁₄", "formula": "La12Tm28N6O51", "method": "Quenched from the melt with the learned potential PET-MAD, which also gave the vibrations, and relaxed with its cell in r²SCAN (our DFT code). The gap with vibrations is from one snapshot, so its difference from the gap at rest is noisy. A gap is at Γ. It passes over one filled level for every 20 anions, and up to as many empty ones that are spread over fewer than ten atoms. The optical permittivity is from r²SCAN in VASP.", "check_against_measurements": {"summary": "Barriers for holes were compared with 18 photoemission values from three groups, mostly of simple oxides on GaN. A change of insulator within one group's values was 0.63 eV off, against 1.03 eV for predicting no change, but among the metal oxides alone it was hardly better than predicting no change. Barriers for electrons failed the same check (1.6 eV off, no better than no change), and oxynitrides, the interface's own dipole and the other properties are unchecked.", "properties": {"barrier for holes": {"bar": "missed, with an error in a change of 0.63 eV, where 0.5 was allowed and predicting no change gives 1.03", "least_change_taken_as_resolved": "0.65 eV"}}, "failed": {"barrier for electrons": "an error in a change of 1.63 eV, against a bar of 0.50 and 1.60 for predicting no change"}}, "known_limit": "Against 12 measured cases on GaN and SiC, ten of this method's conduction edges were within about 0.8 eV, as often high as low. MgO's was about 3 eV too low, and that of an oxide of Al and Ti 1.5 eV too high. So a change in the barrier for electrons between insulators was no better than predicting none. Where our DFT code holds a lanthanide's 4f shell in the core, it uses pslibrary's PAW files with an added f projector. That projector was set by agreement with VASP, so a repeat in VASP isn't wholly independent.", "caveats": ["The learned potential treated Tm as Lu. DFT has Tm with its 4f shell in the core, so the edges leave out any 4f levels.", "By our own rule, a cell is partly crystallised if its cations' strongest Bragg peak is over half a perfect crystal's. Glassy ones have 0.15 to 0.4 of it, and some lie between.", "The hybrid's gaps of these glasses can miss those of real films by about 2 eV either way. Silica's is 9.9 eV against a measured 8.9 (Afanas'ev and Stesmans, 2000), and MgO's barriers on GaN are 2.3 eV for holes and 0.1 for electrons, against a measured 1.2 and 2.8 (Supardan and colleagues, 2019)."], "quench_ps": 14.1, "partly_crystallised": false, "density_g_cm3": 7.565, "optical_permittivity_zz": 4.019, "gap_ev": {"r2scan": 2.543, "hse06": 3.31, "dielectric_dependent_pbe0": 4.024, "dielectric_dependent_pbe0_with_vibrations": 3.835}, "cations": {"La": {"anions_around": 6.0, "median_bond_angstrom": 2.463}, "Tm": {"anions_around": 5.607, "median_bond_angstrom": 2.219}}, "largest_force_left_ev_angstrom": 0.035, "structure_from_learned_potential": {"lattice_angstrom": [[11.637, 0.0, 0.0], [0.0, 11.637, 0.0], [0.0, 0.0, 11.637]], "sites_fractional": [["O", 0.9508, 0.8187, 0.8882], ["La", 0.7741, 0.486, 0.8731], ["La", 0.6748, 0.0066, 0.7309], ["La", 0.9133, 0.2196, 0.9267], ["O", 0.852, 0.0415, 0.5369], ["O", 0.2083, 0.0134, 0.7984], ["O", 0.3493, 0.2376, 0.8348], ["Tm", 0.1303, 0.7566, 0.1754], ["O", 0.1703, 0.7422, 0.9872], ["Tm", 0.0618, 0.6435, 0.8737], ["O", 0.9116, 0.3438, 0.7494], ["Tm", 0.4884, 0.533, 0.8465], ["La", 0.4987, 0.3107, 0.6333], ["O", 0.7733, 0.0222, 0.3157], ["O", 0.1026, 0.7602, 0.7147], ["O", 0.6669, 0.9009, 0.912], ["O", 0.8316, 0.5389, 0.5268], ["Tm", 0.9048, 0.91, 0.4099], ["O", 0.5933, 0.4407, 0.4964], ["O", 0.0217, 0.0986, 0.04], ["O", 0.9452, 0.593, 0.0097], ["La", 0.8243, 0.7645, 0.0232], ["O", 0.3888, 0.8909, 0.9539], ["Tm", 0.2548, 0.515, 0.6018], ["O", 0.3685, 0.455, 0.7305], ["Tm", 0.2911, 0.4639, 0.1402], ["Tm", 0.9668, 0.4908, 0.6431], ["N", 0.1532, 0.3635, 0.0351], ["O", 0.0736, 0.8151, 0.3551], ["Tm", 0.9137, 0.1892, 0.6372], ["O", 0.4341, 0.9604, 0.7075], ["O", 0.8307, 0.3757, 0.0302], ["Tm", 0.8979, 0.0174, 0.1637], ["N", 0.6311, 0.6113, 0.9668], ["Tm", 0.4959, 0.4118, 0.3459], ["Tm", 0.4631, 0.1723, 0.216], ["Tm", 0.6449, 0.0457, 0.0353], ["O", 0.5354, 0.0079, 0.1864], ["N", 0.0823, 0.2056, 0.5411], ["Tm", 0.6462, 0.8803, 0.2723], ["O", 0.2936, 0.6874, 0.5594], ["O", 0.731, 0.82, 0.6755], ["O", 0.7509, 0.9161, 0.1188], ["Tm", 0.1841, 0.9626, 0.3388], ["Tm", 0.9061, 0.7945, 0.7156], ["Tm", 0.5396, 0.7828, 0.9397], ["Tm", 0.7596, 0.4224, 0.4184], ["O", 0.0929, 0.5535, 0.5262], ["O", 0.5762, 0.2408, 0.0885], ["La", 0.4469, 0.0032, 0.5114], ["O", 0.8586, 0.0936, 0.7876], ["O", 0.6008, 0.2483, 0.3266], ["O", 0.2217, 0.9379, 0.5252], ["O", 0.3484, 0.4129, 0.4748], ["O", 0.929, 0.7839, 0.5395], ["Tm", 0.7293, 0.3052, 0.1654], ["Tm", 0.5827, 0.5974, 0.144], ["Tm", 0.1055, 0.7362, 0.522], ["N", 0.5914, 0.1218, 0.5769], ["O", 0.4548, 0.7038, 0.7996], ["O", 0.8278, 0.2717, 0.4972], ["O", 0.8713, 0.3368, 0.2806], ["O", 0.1181, 0.2895, 0.2903], ["La", 0.3973, 0.7029, 0.3824], ["Tm", 0.3815, 0.0567, 0.864], ["Tm", 0.9811, 0.2182, 0.3805], ["Tm", 0.1967, 0.0866, 0.6281], ["O", 0.7923, 0.146, 0.0769], ["O", 0.4327, 0.5512, 0.2376], ["O", 0.3375, 0.1774, 0.5645], ["O", 0.157, 0.575, 0.1985], ["N", 0.5417, 0.825, 0.427], ["O", 0.3883, 0.4483, 0.9782], ["O", 0.7808, 0.7826, 0.3499], ["O", 0.5363, 0.7734, 0.1416], ["O", 0.903, 0.6156, 0.7603], ["Tm", 0.5056, 0.2814, 0.9288], ["La", 0.1848, 0.179, 0.1306], ["La", 0.3058, 0.8086, 0.7337], ["Tm", 0.2536, 0.2634, 0.4174], ["O", 0.6632, 0.4705, 0.253], ["O", 0.1346, 0.5001, 0.7663], ["O", 0.3171, 0.1002, 0.3259], ["O", 0.1929, 0.958, 0.142], ["N", 0.602, 0.3881, 0.811], ["O", 0.3557, 0.3228, 0.2457], ["La", 0.7118, 0.7095, 0.5172], ["La", 0.0028, 0.4529, 0.146], ["O", 0.5621, 0.1137, 0.8795], ["La", 0.1023, 0.9291, 0.9531], ["Tm", 0.2455, 0.3857, 0.8672], ["Tm", 0.3765, 0.9225, 0.1309], ["Tm", 0.7132, 0.1375, 0.4434], ["O", 0.365, 0.1116, 0.0594], ["O", 0.0149, 0.05, 0.3124], ["O", 0.9768, 0.8525, 0.1224], ["O", 0.2957, 0.818, 0.2687]]}, "structure_after_r2scan": {"lattice_angstrom": [[11.704, 0.203, 0.037], [0.203, 11.794, -0.087], [0.037, -0.087, 11.608]], "sites_fractional": [["O", 0.9542, 0.8142, 0.8917], ["La", 0.7661, 0.4836, 0.8698], ["La", 0.6753, 0.0098, 0.7289], ["La", 0.9128, 0.2183, 0.9294], ["O", 0.855, 0.0437, 0.5367], ["O", 0.2103, 0.008, 0.8007], ["O", 0.3405, 0.2295, 0.8294], ["Tm", 0.1337, 0.7559, 0.1795], ["O", 0.1696, 0.7348, 0.9913], ["Tm", 0.0615, 0.6414, 0.8752], ["O", 0.9091, 0.3422, 0.7534], ["Tm", 0.4778, 0.5322, 0.8484], ["La", 0.5009, 0.3123, 0.6299], ["O", 0.7743, 0.0171, 0.3175], ["O", 0.1019, 0.7561, 0.7115], ["O", 0.668, 0.8993, 0.9113], ["O", 0.8327, 0.537, 0.5261], ["Tm", 0.9065, 0.9101, 0.4098], ["O", 0.5916, 0.4417, 0.4967], ["O", 0.0232, 0.0948, 0.0388], ["O", 0.9444, 0.5931, 0.0118], ["La", 0.8285, 0.7647, 0.0274], ["O", 0.389, 0.8906, 0.9575], ["Tm", 0.2552, 0.5147, 0.6028], ["O", 0.3631, 0.4494, 0.733], ["Tm", 0.287, 0.4614, 0.1422], ["Tm", 0.9672, 0.4839, 0.6457], ["N", 0.1484, 0.361, 0.0375], ["O", 0.079, 0.8205, 0.3627], ["Tm", 0.9133, 0.1879, 0.6396], ["O", 0.4362, 0.9628, 0.7055], ["O", 0.8255, 0.3776, 0.0284], ["Tm", 0.9008, 0.0185, 0.1644], ["N", 0.6222, 0.609, 0.9636], ["Tm", 0.4956, 0.4145, 0.3449], ["Tm", 0.4644, 0.1749, 0.2134], ["Tm", 0.648, 0.0462, 0.0334], ["O", 0.5393, 0.0104, 0.1868], ["N", 0.0847, 0.2093, 0.5474], ["Tm", 0.6503, 0.8807, 0.2699], ["O", 0.2885, 0.6849, 0.5523], ["O", 0.7289, 0.8218, 0.6743], ["O", 0.756, 0.9206, 0.1175], ["Tm", 0.1863, 0.9661, 0.3454], ["Tm", 0.9032, 0.7911, 0.7186], ["Tm", 0.54, 0.783, 0.9297], ["Tm", 0.7583, 0.4219, 0.4196], ["O", 0.0914, 0.5463, 0.5281], ["O", 0.5747, 0.2414, 0.0847], ["La", 0.452, 0.0063, 0.5087], ["O", 0.8543, 0.0972, 0.7901], ["O", 0.6027, 0.2528, 0.3231], ["O", 0.2396, 0.9539, 0.5293], ["O", 0.35, 0.4141, 0.4751], ["O", 0.9253, 0.7836, 0.5393], ["Tm", 0.7262, 0.3069, 0.1638], ["Tm", 0.5792, 0.6008, 0.1439], ["Tm", 0.0985, 0.7241, 0.5209], ["N", 0.594, 0.1226, 0.574], ["O", 0.4462, 0.7024, 0.7941], ["O", 0.828, 0.2737, 0.5008], ["O", 0.8688, 0.3329, 0.2796], ["O", 0.1178, 0.2897, 0.2929], ["La", 0.4018, 0.7063, 0.3823], ["Tm", 0.3822, 0.0521, 0.8675], ["Tm", 0.9839, 0.2206, 0.3837], ["Tm", 0.2115, 0.102, 0.6379], ["O", 0.7922, 0.1469, 0.0784], ["O", 0.4285, 0.5519, 0.2328], ["O", 0.3449, 0.1857, 0.559], ["O", 0.1508, 0.5745, 0.1999], ["N", 0.5451, 0.8236, 0.4255], ["O", 0.3794, 0.4423, 0.9766], ["O", 0.7878, 0.7821, 0.3437], ["O", 0.5398, 0.7779, 0.1412], ["O", 0.9013, 0.6144, 0.7613], ["Tm", 0.4993, 0.2791, 0.9259], ["La", 0.1828, 0.1753, 0.1316], ["La", 0.3049, 0.8156, 0.7185], ["Tm", 0.258, 0.2672, 0.4143], ["O", 0.6606, 0.4743, 0.2539], ["O", 0.1302, 0.4968, 0.7647], ["O", 0.3161, 0.1019, 0.3198], ["O", 0.1954, 0.9575, 0.1428], ["N", 0.5962, 0.3861, 0.8115], ["O", 0.3557, 0.325, 0.2493], ["La", 0.7184, 0.7128, 0.5128], ["La", 0.9988, 0.4539, 0.1464], ["O", 0.559, 0.111, 0.8778], ["La", 0.1084, 0.9221, 0.9552], ["Tm", 0.2397, 0.3805, 0.8654], ["Tm", 0.3811, 0.9242, 0.1352], ["Tm", 0.7175, 0.1407, 0.442], ["O", 0.366, 0.1116, 0.0605], ["O", 0.0161, 0.0519, 0.3144], ["O", 0.9798, 0.8513, 0.1282], ["O", 0.2978, 0.8199, 0.2711]]}, "run_times": ["r²SCAN and HSE06 on the channel's crystal in our DFT code (4 atoms): 11 s on 16 vCPUs (Intel Xeon).", "melt, quench and vibrations of the glass with PET-MAD, 6 runs (97 atoms): 993 to 2,987 s each on 4 vCPUs (AMD EPYC, Intel Xeon).", "r²SCAN relaxation of the glass in our DFT code, 6 runs (97 atoms): 182 to 923 s each on 16 vCPUs (AMD EPYC, Intel Xeon).", "levels of the glass in our DFT code, once with HSE06 and twice with dielectric-dependent PBE0, 6 runs (97 atoms): 268 to 730 s each on 16 vCPUs (AMD EPYC, Intel Xeon).", "melt and quench of the insulator on the channel with PET-MAD, 10 runs (281 atoms): 1,071 to 1,629 s each on 16 vCPUs (AMD EPYC).", "r²SCAN relaxation of the stack in our DFT code, 10 runs (371 atoms): 504 to 968 s each on 16 vCPUs (AMD EPYC, Intel Xeon)."]}